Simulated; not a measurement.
{"formula": "LaAg2As2", "space_group": "I4/mmm", "property": "orbital make-up of the electronic states", "method": {"name": "r²SCAN, with Löwdin's projections of the states", "program": "our DFT code", "known_error": "In our tests on 61 crystals, our DFT code and VASP agreed within 0.05 eV on a centre and 1 point on a share nine times in ten, but another choice of orbitals often changes a share by 10 to 60% of itself, and typically moves a centre by 0.1 eV, or by 0.3 for an early metal's d and 0.7 for a metal's p."}, "notes": ["Our DFT code projects the states on free atoms' orbitals, made orthogonal by Löwdin's method, and our own script averages over energy, so counts and shares are approximate.", "A shell's centre is the mean energy of the middle 80% of its filled states, over all its element's atoms, and its marks are the means around their 10% and 90% points. Its count includes its share of the bonds, so a formally empty shell has one too.", "Energies are from the Fermi level, and states are counted down to −12 eV, or −17 for La 5d, As 4s and As 4p. A shell may have gaps between its marks, so its centre is a mean and needn't be a level. Weight in a distant band can pull a mark far out, and the centre too.", "Densities of states are of both spins, and are converged to about 5%, except beside narrow peaks and in dips. Those at the Fermi level are averaged over about 0.1 eV, so beside a steep edge they take in its tail.", "The rest of the states lies in shells that aren't named, such as most elements' outer s, or in no orbital, as between the atoms. Most metals' empty p shells aren't projected on, so their neighbours' counts and shares take in part of that weight.", "The d shell of La is wide enough to take in part of the neighbours' states, so its weight in the filled states and at the Fermi level can be too high.", "The f shell of La is empty in the free atom, so its count is mixed in from other states, and its weight in the filled states and at the Fermi level depends much on the projection."], "values": {"filled_shells": {"La 5d": {"electrons_per_atom": 2.0, "centre_eV": null, "lower_mark_eV": null, "upper_mark_eV": -0.4}, "La 4f": {"electrons_per_atom": 0.2, "centre_eV": -1.51, "lower_mark_eV": -5.3, "upper_mark_eV": -0.2}, "Ag 4d": {"electrons_per_atom": 9.8, "centre_eV": -4.94, "lower_mark_eV": -5.9, "upper_mark_eV": -3.4}, "As 4s": {"electrons_per_atom": 1.7, "centre_eV": -11.0, "lower_mark_eV": -12.1, "upper_mark_eV": -5.4}, "As 4p": {"electrons_per_atom": 3.8, "centre_eV": -3.16, "lower_mark_eV": -5.9, "upper_mark_eV": -0.8}}, "states_at_the_fermi_level_per_eV_per_atom": 0.43, "mean_states_per_eV_per_atom_in_ranges_from_the_fermi_level": {"−1.5 to 0 eV": 0.36, "−0.3 to 0 eV": 0.41, "0 to 0.3 eV": 0.38, "0 to 1.5 eV": 0.3}, "shares_at_the_fermi_level_percent": {"As 4p": 49, "La 5d": 22, "Ag 4d": 9, "La 4f": 7, "As 4s": 3, "the rest": 10}, "states_at_the_fermi_level_per_eV_per_atom_of_its_element": {"La 5d": 0.48, "La 4f": 0.15, "Ag 4d": 0.091, "As 4s": 0.031, "As 4p": 0.52}}, "structure": {"cell": {"a": 4.154, "c": 12.541}, "sites": [["La", "2a", 0, 0, 0], ["Ag", "4d", 0, 0.5, 0.25], ["As", "4e", 0, 0, 0.3908]], "relaxed_in": "r²SCAN", "starting_structure": "a calculated one from the Alexandria database"}, "ground_state": {"method": "r²SCAN", "program": "our DFT code", "energy_above_hull_meV_per_atom": 122, "magnetic_order": "none"}, "notes_on_the_results": {"notes": ["Part of La 5d lies far down, among the s bands, which pull its lower mark down to −9.3 eV, and can pull its centre too, which comes out at −2.89 eV, so neither is given as a value.", "Within 1.5 eV of the Fermi level the density of states, per eV and atom and averaged over about 0.1 eV, is highest (0.56) at the upper end of that range. Within 1.5 eV of the Fermi level it is lowest (0.22) at +0.55 eV."]}, "run_times": {"this_property": ["Our DFT code, r²SCAN single point with density of states (5 atoms, 9×9×9 k-mesh, 17×17×17 k-mesh for the density of states): 12 s on 16 vCPUs (AMD EPYC)."]}}